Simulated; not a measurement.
{"material": "Im-3m Ta(110) on I4/mmm ZrAl₃(001)", "family": "joints between two conductors", "design": {"substrate": "ZrAl3", "film": "Ta", "fit": 1}, "method": "One abrupt interface between two stoichiometric slabs in vacuum, at 0 K, with the film strained to the substrate. Indices are on the axes of each space group's standard setting. Each crystal was relaxed beforehand in r²SCAN+rVV10 in VASP. The learned potential PET-MAD ranked its faces and endings, and with D3 chose the arrangement, and but for magnetic metals and some other magnets set the film's thinning and inner displacements and each slab's far face, which DFT holds as they are. r²SCAN+rVV10 in our DFT code (PAW, 480 eV, dipole correction) relaxed up to 6 Å on each side of the interface, and the same atoms of each slab alone, for up to three pairs of endings. The values are those of the pair with the highest work of separation less the cost of its two cuts, which is the potential's less what the bare slabs gain in DFT.", "check_against_measurements": {"summary": "The works were compared with published values for 30 pairs. The 6 pairs of solid elements, whose values rest on estimated surface energies, were 0.27 J/m² off (root mean square), but the 24 of a metal on a carbide, nitride or boride, mostly measured as liquid drops and then raised by 28% (the median by which the solid metals' calculated surface energies exceed their liquids' measured surface tensions), were 1.3 J/m² too high on average, and their differences hardly beat predicting none (1.15 against 1.26 J/m²). The work functions of 41 faces, nearly all of elements, were 0.31 eV off, and 0.11 eV too low on average. Works between other compounds, and the distance, are unchecked. About a fifth of the library was added after this comparison: most of its magnets, ordered alloys and semimetals, every crystal of over 24 atoms, and those with Pr, Nd or a noble gas.", "properties": {"work of separation": {"bar": "missed, with an error in a change of 1.18 J/m², against a bar of 0.45 and 1.44 for predicting no change", "least_change_taken_as_resolved": "1.45 J/m²"}, "contact potential": {"bar": "missed, with an error in a change of 0.41 eV, against a bar of 0.30 and 0.82 for predicting no change", "least_change_taken_as_resolved": "0.45 eV"}}}, "warnings": ["Nothing tests how far the two crystals would react in time, or whether this interface could be grown. Other faces, endings or oxygen contents can give very different values."], "caution": "Some of these results are doubtful; see the notes after them.", "substrate": {"formula": "ZrAl3", "space_group": "I4/mmm", "lattice_lengths_A": [3.994, 3.994, 17.179], "face": "(001)", "cells_in_the_ending": 1, "outer_planes_before_relaxing": "Al₂, ZrAl at 2.2 Å", "on_the_relaxed_bare_face": "each element's outermost atom lies at a depth of 0.0 Å for Al and 2.1 Å for Zr", "bare_work_function_eV": 4.26}, "film": {"formula": "Ta", "space_group": "Im-3m", "lattice_lengths_A": [3.294, 3.294, 3.294], "face": "(110)", "cells_in_the_ending": 1, "outer_planes_before_relaxing": "Ta, Ta at 2.3 Å", "note": "The lattice lengths are the unstrained crystal's, and the bare levels the strained film's.", "bare_work_function_eV": 4.89}, "fit": "10 cells of Ta(110) on 5 of ZrAl₃(001), with [1-13] along [1-10], in 79.8 Å² and 130 atoms; the film is strained by +3.7% and +0.3% in the plane and −2.3% along its normal", "values": {"work_of_separation_J_per_m2": 4.07, "shortest_distance_across_A": 2.67, "contact_potential_eV": 0.64}, "standard_errors": {}, "definitions": {"work_of_separation_J_per_m2": "The energy to part the interface into two relaxed slabs, with the film still strained.", "shortest_distance_across_A": "The shortest distance between an atom of the substrate and one of the film.", "contact_potential_eV": "The film's work function less the substrate's, on the bare faces that join."}, "search": ["the learned potential PET-MAD, with D3's dispersion, relaxed 32 placings of 2 pairs of endings, and has a work of separation of 4.33 J/m² for this one", "ZrAl₃ ends, before relaxing and in one cell of its face, in Al₂, ZrAl at 2.2 Å"], "other_endings": ["in the same DFT with ZrAl₃ ending in ZrAl, Al₂ at 2.2 Å, which ranks 0.23 J/m² behind: contact potential +0.63 eV and work of separation 3.87 J/m², with a bare work function of 4.26 eV for ZrAl₃ and Ta–Al nearest across (its joined cell's furthest atom, of Ta, moved 0.64 Å)"], "bonding": "shortest distance across 2.67 Å (Ta–Al, the film's atom first); contacts within 1.17 times their covalent radii and 0.7 Å of both atoms' shortest: Ta–Al 42.6 per nm² at 2.67–3.34 Å", "structure": {"cell_A": [[3.994, 3.994, 0.0], [-11.982, 7.988, 0.0], [0.0, 0.0, 40.32]], "symbols": "Al Zr Al Al Zr Al Al Al Al Zr Al Al Zr Al Al Al Al Zr Al Al Zr Al Al Al Al Zr Al Al Zr Al Al Al Al Zr Al Al Zr Al Al Al Al Zr Al Al Zr Al Al Al Al Zr Al Al Zr Al Al Al Al Zr Al Al Zr Al Al Al Al Zr Al Al Zr Al Al Al Al Zr Al Al Zr Al Al Al Ta Ta Ta Ta Ta Ta Ta Ta Ta Ta Ta Ta Ta Ta Ta Ta Ta Ta Ta Ta Ta Ta Ta Ta Ta Ta Ta Ta Ta Ta Ta Ta Ta Ta Ta Ta Ta Ta Ta Ta Ta Ta Ta Ta Ta Ta Ta Ta Ta Ta", "substrate_atoms": 80, "positions_from_the_learned_potential_A": [[-5.99, 9.99, 7.06], [-7.99, 7.99, 7.23], [-9.98, 7.99, 9.18], [-7.99, 5.99, 9.18], [-7.98, 7.99, 11.2], [-5.99, 9.98, 11.37], [-9.98, 7.99, 13.46], [-7.99, 5.99, 13.46], [-7.99, 7.99, 15.6], [-5.99, 9.98, 15.71], [-7.99, 5.99, 17.73], [-10.02, 7.97, 17.73], [-6.17, 9.96, 19.68], [-8.01, 7.79, 19.84], [-5.21, 9.4, 22.25], [-10.43, 7.79, 21.99], [-2.0, 5.99, 7.06], [-4.0, 3.99, 7.23], [-5.99, 3.99, 9.18], [0.0, 5.99, 9.18], [-3.99, 3.99, 11.2], [-1.99, 5.99, 11.37], [-2.0, 7.99, 13.46], [-0.0, 5.99, 13.46], [-3.99, 3.99, 15.6], [-2.0, 5.99, 15.71], [0.01, 6.0, 17.76], [-5.96, 4.02, 17.73], [-1.94, 6.12, 19.84], [-3.87, 4.05, 19.79], [0.2, 5.87, 22.04], [-5.53, 4.2, 22.02], [-5.99, 5.99, 7.06], [-4.0, 7.99, 7.23], [-5.99, 7.99, 9.18], [-3.99, 5.99, 9.18], [-3.99, 7.99, 11.2], [-5.99, 5.99, 11.37], [-5.99, 7.99, 13.46], [-3.99, 5.99, 13.46], [-3.99, 7.99, 15.6], [-5.99, 5.99, 15.71], [-3.93, 6.02, 17.72], [-5.99, 7.99, 17.72], [-5.81, 6.02, 19.69], [-3.97, 8.18, 19.83], [-3.94, 6.81, 22.11], [-6.77, 6.59, 22.26], [1.99, 2.0, 7.06], [-7.99, 11.98, 7.23], [2.0, 3.99, 9.18], [-7.99, 9.98, 9.18], [-11.98, 7.99, 11.2], [-9.98, 9.98, 11.37], [2.0, 3.99, 13.46], [-7.99, 9.98, 13.46], [0.0, 0.0, 15.6], [-9.98, 9.98, 15.71], [-8.05, 9.95, 17.72], [1.95, 3.97, 17.76], [-10.03, 9.85, 19.84], [3.88, 3.94, 19.78], [-8.04, 9.18, 22.12], [2.09, 3.72, 22.03], [-2.0, 2.0, 7.06], [-0.0, 3.99, 7.23], [-2.0, 3.99, 9.18], [0.0, 2.0, 9.18], [0.0, 3.99, 11.2], [-1.99, 2.0, 11.37], [-2.0, 3.99, 13.46], [-0.0, 2.0, 13.46], [0.0, 3.99, 15.6], [-2.0, 2.0, 15.71], [-0.01, 1.99, 17.75], [-1.95, 4.02, 17.76], [-1.99, 1.99, 19.79], [0.0, 3.99, 19.93], [-0.18, 2.12, 22.02], [-2.06, 4.25, 22.03], [-2.82, 3.22, 33.26], [-2.22, 4.82, 31.12], [-2.82, 3.22, 28.8], [-2.25, 4.8, 26.49], [-2.94, 3.16, 24.33], [-4.42, 5.61, 33.26], [-3.82, 7.21, 31.12], [-4.42, 5.62, 28.8], [-3.85, 7.17, 26.53], [-4.57, 5.49, 24.33], [-1.62, 6.41, 33.26], [-5.02, 4.02, 31.12], [-1.63, 6.41, 28.8], [-5.06, 3.95, 26.5], [-1.77, 6.3, 24.04], [-8.81, 7.21, 33.26], [-8.22, 8.81, 31.12], [-8.82, 7.21, 28.8], [-8.19, 8.86, 26.52], [-8.72, 7.28, 24.24], [-6.02, 8.01, 33.26], [-5.42, 9.61, 31.12], [-6.02, 8.01, 28.8], [-5.41, 9.64, 26.55], [-6.02, 8.02, 24.4], [-7.21, 4.81, 33.26], [-6.62, 6.41, 31.12], [-7.22, 4.82, 28.8], [-6.63, 6.39, 26.55], [-3.31, 8.72, 24.25], [1.57, 1.62, 33.26], [2.17, 3.22, 31.12], [1.57, 1.62, 28.8], [2.19, 3.24, 26.48], [-10.27, 9.7, 24.04], [-7.61, 10.41, 33.26], [-11.01, 8.01, 31.12], [-7.62, 10.41, 28.8], [-10.98, 8.08, 26.5], [-7.49, 10.56, 24.32], [-0.03, 4.02, 33.26], [0.57, 5.62, 31.12], [-0.03, 4.02, 28.8], [0.56, 5.58, 26.51], [-0.03, 4.0, 24.17], [-1.22, 0.82, 33.26], [-0.63, 2.42, 31.12], [-1.23, 0.82, 28.8], [-0.62, 2.46, 26.51], [-1.15, 0.92, 24.31]], "relaxed_positions_A": [[-5.99, 9.99, 7.06], [-7.99, 7.99, 7.23], [-9.98, 7.99, 9.18], [-7.99, 5.99, 9.18], [-7.98, 7.99, 11.2], [-5.99, 9.98, 11.37], [-9.98, 7.99, 13.46], [-7.99, 5.99, 13.46], [-7.99, 7.99, 15.6], [-5.99, 9.98, 15.71], [-7.99, 5.99, 17.74], [-10.02, 7.98, 17.73], [-6.14, 9.97, 19.7], [-8.0, 7.83, 19.86], [-5.19, 9.37, 22.25], [-10.38, 7.81, 22.02], [-2.0, 5.99, 7.06], [-4.0, 3.99, 7.23], [-5.99, 3.99, 9.18], [0.0, 5.99, 9.18], [-3.99, 3.99, 11.2], [-1.99, 5.99, 11.37], [-2.0, 7.99, 13.46], [0.0, 5.99, 13.46], [-3.99, 3.99, 15.6], [-2.0, 5.99, 15.71], [0.02, 6.01, 17.77], [-5.96, 4.01, 17.74], [-1.96, 6.11, 19.85], [-3.9, 4.04, 19.84], [0.15, 5.87, 22.06], [-5.59, 4.18, 22.03], [-5.99, 5.99, 7.06], [-4.0, 7.99, 7.23], [-5.99, 7.99, 9.18], [-3.99, 5.99, 9.18], [-3.99, 7.99, 11.2], [-5.99, 5.99, 11.37], [-5.99, 7.99, 13.46], [-3.99, 5.99, 13.46], [-3.99, 7.99, 15.6], [-5.99, 5.99, 15.71], [-3.94, 6.01, 17.73], [-5.99, 7.99, 17.73], [-5.84, 6.0, 19.71], [-3.99, 8.15, 19.85], [-3.95, 6.74, 22.12], [-6.79, 6.63, 22.26], [1.99, 2.0, 7.06], [-7.99, 11.98, 7.23], [2.0, 3.99, 9.18], [-7.99, 9.98, 9.18], [-11.98, 7.99, 11.2], [-9.98, 9.98, 11.37], [2.0, 3.99, 13.46], [-7.99, 9.98, 13.46], [0.0, 0.0, 15.6], [-9.98, 9.98, 15.71], [-8.05, 9.97, 17.73], [1.95, 3.97, 17.77], [-10.02, 9.87, 19.85], [3.9, 3.95, 19.83], [-8.02, 9.24, 22.13], [2.07, 3.75, 22.06], [-2.0, 2.0, 7.06], [-0.0, 3.99, 7.23], [-2.0, 3.99, 9.18], [0.0, 2.0, 9.18], [0.0, 3.99, 11.2], [-1.99, 2.0, 11.37], [-2.0, 3.99, 13.46], [0.0, 2.0, 13.46], [0.0, 3.99, 15.6], [-2.0, 2.0, 15.71], [-0.02, 1.98, 17.77], [-1.95, 4.02, 17.77], [-2.0, 2.0, 19.84], [-0.0, 4.0, 19.98], [-0.14, 2.11, 22.05], [-2.07, 4.24, 22.06], [-2.82, 3.21, 33.3], [-2.22, 4.81, 31.16], [-2.82, 3.21, 28.84], [-2.25, 4.79, 26.55], [-2.92, 3.12, 24.37], [-4.41, 5.61, 33.3], [-3.82, 7.21, 31.16], [-4.42, 5.61, 28.84], [-3.84, 7.16, 26.58], [-4.56, 5.44, 24.37], [-1.62, 6.41, 33.3], [-5.02, 4.01, 31.16], [-1.62, 6.41, 28.84], [-5.05, 3.94, 26.56], [-1.77, 6.29, 24.12], [-8.81, 7.2, 33.3], [-8.21, 8.8, 31.16], [-8.81, 7.21, 28.84], [-8.19, 8.85, 26.57], [-8.7, 7.28, 24.28], [-6.01, 8.0, 33.3], [-5.42, 9.6, 31.16], [-6.02, 8.01, 28.84], [-5.4, 9.63, 26.6], [-6.01, 8.01, 24.43], [-7.21, 4.81, 33.3], [-6.61, 6.41, 31.16], [-7.21, 4.81, 28.84], [-6.63, 6.39, 26.6], [-3.32, 8.72, 24.28], [1.58, 1.61, 33.3], [2.17, 3.21, 31.16], [1.57, 1.62, 28.84], [2.2, 3.24, 26.54], [-10.25, 9.71, 24.12], [-7.61, 10.4, 33.3], [-11.01, 8.01, 31.16], [-7.61, 10.4, 28.84], [-10.97, 8.08, 26.55], [-7.47, 10.59, 24.36], [-0.02, 4.01, 33.3], [0.58, 5.61, 31.16], [-0.02, 4.01, 28.84], [0.56, 5.57, 26.56], [-0.02, 4.0, 24.23], [-1.22, 0.81, 33.3], [-0.62, 2.41, 31.16], [-1.22, 0.82, 28.84], [-0.61, 2.45, 26.56], [-1.14, 0.93, 24.35]], "largest_force_eV_per_A": 0.022}, "notes_on_the_results": {"warnings": ["The joined cell has rearranged, moving an atom of Al in ZrAl₃ by 1.6 Å, and another search could end elsewhere."]}, "run_times": ["structure search with the learned potential PET-MAD and D3 (130 atoms): 327 s on 16 vCPUs (AMD EPYC).", "r²SCAN+rVV10 relaxation of a slab in our DFT code, 5 runs (50 to 130 atoms): 88 to 934 s each on 16 vCPUs (Intel Xeon).", "r²SCAN+rVV10 single point of a slab in our DFT code, 5 runs (50 to 130 atoms): 34 to 272 s each on 16 vCPUs (AMD EPYC, Intel Xeon)."]}